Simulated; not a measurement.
{"step": "BHF* → BH* + F*", "face": "Mo(321)", "about": "Part of a network of reactions for the thermal atomic layer deposition of Mo on itself. The slab was cut from the crystal at rev-vdW-DF2's lattice (a = 3.149 Å), and is 8.2 Å thick, with its lowest 45% of atoms held. It has narrow (110) terraces, between close-packed steps. In rev-vdW-DF2's tests of this slab with Cl, CO and an adatom, a finer k-mesh than the energies' moved an energy of adsorption by up to 0.02 eV (0.9%), a wider cell (where the site was the same) by 0.010 eV (0.5%), and more held layers by 0.007 eV (0.4%), where the percentages are of those energies' mean size.", "method": "Plane-wave PAW DFT in our DFT code. rev-vdW-DF2 made the structures and vibrations, from starts that learned potentials proposed, and r²SCAN+rVV10, optB88-vdW and RPBE are single points on those structures. optB88-vdW is close kin to rev-vdW-DF2, so their agreement shows little, and RPBE has no dispersion, so it binds large fragments too weakly. A star marks what is adsorbed. Each fragment is alone in its cell on a clean face, where a film that grows is crowded and rough. Energies are electronic, with no zero-point energy unless they say so. The slab is Mo66, with its lowest 30 atoms held, in a cell of 1.11 nm² by 25 Å, with a dipole correction. Its k-mesh is 2×2 shifted for structures and 3×3 for energies, which are extrapolated from a Gaussian smearing of 0.2 eV. Each energy had a search for lower electronic states. rev-vdW-DF2's also tested for a magnet, and the other methods have spin only where it found one. Wavenumbers are with the slab held still, so by the reduced mass the stretch of a bond to one of its atoms is too low, by up to about half where that atom is much the lighter. Reactants and products are each at their lowest found, and apart, from runs that aren't among those timed here. Atoms count as bonded within 1.22 times the sum of their covalent radii plus 0.1 Å, and hollows of different stacking aren't told apart.", "search": "The learned potential PET-MAD began 18 scans and 40 guesses with the bonds half made, and refined the lowest, which it also tried at 24 other places. Another learned potential climbed from 32 copies of the lowest tops. DFT tried 1 of the lowest paths, and a lower one may exist. Moves between sites and conformers are taken to be faster than the step. One calculator jumped between all these structures, which is the likely cause of any warning on its trajectory's energy.", "known_errors": ["Against 15 barriers of small molecules on Ru, Rh, Ir and NiAl, derived from measurements (three are those of functionals that match molecular beams, one of them RPBE), the mean absolute error was 0.41 eV (46% of the mean size) in rev-vdW-DF2, 0.50 (55%) in r²SCAN+rVV10, 0.35 (39%) in optB88-vdW and 0.16 (18%) in RPBE. On average rev-vdW-DF2 put the 7 from the gas 0.56 eV (77%) too low, the 5 splittings on the surface 0.29 eV (31%) too low and the 3 recombinations 0.28 eV (22%) too high. In rev-vdW-DF2, 29 differences between them of over 0.2 eV (0.87 on average) were 58% off, and 86% had the right sign. So rev-vdW-DF2 missed our pass mark (0.2 eV and 25%, with differences under 50% off and 85% right in sign). RPBE met it. Trends between faces are barely tested. No measured case had a halogen, a precursor or a large ligand, or was on Mo or a silicide.", "A random 162 steps were searched again on PET-MAD alone, about three times as hard and from another seed. In rev-vdW-DF2 its top was over 0.1 eV lower (about 14% of a typical barrier) in 24, and that much higher in 11. Only 10 of the lower ones were converged saddles that lead to the products, and those were at most 0.5 eV lower.", "As a test of the program alone, VASP made r²SCAN+rVV10 single points on the same structures for 1099 steps of smaller fragments without spin. Its barriers differed from our DFT code's by a mean 0.004 eV (0.6% of their mean size), and by at most 0.03."], "outcome": "The top is a saddle that was converged on DFT's forces, with a negative curvature along its mode. DFT relaxations from its two sides gave the structures before and after it. Those could stop at 0.05 eV/Å, so either may be a shelf and no true minimum.", "top_above_the_reactants_eV": {"rev-vdW-DF2": 0.33, "r²SCAN+rVV10": 0.34, "optB88-vdW": 0.32, "RPBE": 0.33, "range": "0.02 eV, 6% of their mean size (0.02 eV without RPBE)"}, "reaction_energy_eV": {"rev-vdW-DF2": -0.82, "r²SCAN+rVV10": -0.94, "optB88-vdW": -0.85, "RPBE": -0.87, "range": "0.12 eV, 14% of their mean size (0.12 eV without RPBE)", "signs": "agree"}, "rates": {"about": "By transition-state theory, at kT/h over the highest in free energy of the top and the two sides, with no tunnelling, diffusion or count of equivalent paths. Where two fragments meet, a constant is per site, and is to be multiplied by both coverages. The adsorbate's atoms vibrate harmonically on a rigid slab, with imaginary modes and those under 50 cm⁻¹ raised to that, which understates the entropy of what is loosely bound.", "°C": [200, 300, 400], "forward": {"rev-vdW-DF2_zero_point_change_to_the_top_eV": -0.03, "rev-vdW-DF2_prefactor_over_the_top_at_300_°C_per_s": "5.1e+12", "log10_rate_constant_per_s": {"rev-vdW-DF2": [9.5, 10.1, 10.5], "r²SCAN+rVV10": [9.4, 10.0, 10.5], "optB88-vdW": [9.6, 10.2, 10.6], "RPBE": [9.5, 10.1, 10.5], "range": [0.2, 0.2, 0.1], "range_without_RPBE": [0.2, 0.2, 0.1]}}, "backward": {"rev-vdW-DF2_zero_point_change_to_the_top_eV": -0.01, "rev-vdW-DF2_prefactor_over_the_top_at_300_°C_per_s": "8.0e+12", "log10_rate_constant_per_s": {"rev-vdW-DF2": [0.6, 2.8, 4.3], "r²SCAN+rVV10": [-0.7, 1.7, 3.4], "optB88-vdW": [0.5, 2.7, 4.2], "RPBE": [0.2, 2.4, 4.0], "range": [1.3, 1.1, 0.9], "range_without_RPBE": [1.3, 1.1, 0.9]}}}, "in_rev-vdW-DF2": {"apart": {"BHF*": "B to 4 Mo; H to 1 Mo; F to 1 Mo", "BH*": "B to 4 Mo; H to 1 Mo", "F*": "F to 2 Mo"}, "along_the_path": {"before": {"eV_against_the_top_on_the_structures_mesh": -0.34, "parting_B1–F3_Å": 1.44, "bonded": "B to 4 Mo; H to 1 Mo; F to 1 Mo"}, "top": {"eV_against_the_top_on_the_structures_mesh": 0.0, "parting_B1–F3_Å": 1.9, "bonded": "B to 4 Mo; H to 1 Mo; F to 1 Mo"}, "after": {"eV_against_the_top_on_the_structures_mesh": -0.86, "parting_B1–F3_Å": 3.01, "bonded": "B to 4 Mo; H to 1 Mo; F to 2 Mo"}}, "at_the_top": {"bonds_to_the_slab_Å": {"B1–Mo(s)": [2.17, 2.23, 2.46, 2.51], "H2–Mo(s)": [2.0], "F3–Mo(s)": [2.14]}, "own_bonds_Å": {"B1–H2": 1.28, "B1–F3": 1.9}, "bader_charge_e": -1.11, "bader_charges_e": {"B1": 0.14, "H2": -0.53, "F3": -0.72}, "work_function_eV": {"clean": 4.45, "with_it": 4.57}, "d_band_centre_of_the_bonded_atoms_when_clean_eV": -0.2, "largest_move_of_a_slab_atom_Å": 0.12, "wavenumbers_cm-1": "281i 92 252 322 390 483 509 1092 1962", "structure_Å": "B1 0.00 0.00 0.27; H2 0.93 0.42 1.05; F3 -1.09 -0.81 1.60; Mo(s) -1.14 0.38 -1.53; Mo(s) 0.91 -1.53 -1.43; Mo(s) 1.82 0.89 -0.67; Mo(s) -1.03 -2.28 0.05"}}, "run_times": ["a search for a fragment's poses with the learned potential PET-MAD (69 atoms): 143 s on 16 vCPUs (AMD EPYC).", "a search for a step's saddles with the learned potential PET-MAD (69 atoms): 690 s on 16 vCPUs (AMD EPYC).", "rev-vdW-DF2 search for a saddle and its ends in our DFT code, with the learned potential PET-MAD choosing the steps (69 atoms): 393 s on 16 vCPUs (AMD EPYC).", "rev-vdW-DF2 relaxation of a slab in our DFT code (66 atoms): 29 s on 16 vCPUs (AMD EPYC).", "rev-vdW-DF2 single point on a slab in our DFT code, with a search for lower electronic states, 3 runs (66 to 69 atoms): 16 to 503 s each on 16 vCPUs (AMD EPYC).", "r²SCAN+rVV10 single point on a slab in our DFT code, with a search for lower electronic states, 2 runs (66 to 69 atoms): 117 to 193 s each on 16 vCPUs (AMD EPYC).", "optB88-vdW single point on a slab in our DFT code, with a search for lower electronic states, 2 runs (66 to 69 atoms): 36 to 101 s each on 16 vCPUs (AMD EPYC).", "RPBE single point on a slab in our DFT code, with a search for lower electronic states, 2 runs (66 to 69 atoms): 34 to 44 s each on 16 vCPUs (AMD EPYC).", "searches for saddles and their ends with a learned potential, and not DFT (69 atoms): 15 s on one shared H100.", "rev-vdW-DF2 force constants of an adsorbate by finite differences in our DFT code (69 atoms): 499 s on 16 vCPUs (Intel Xeon)."]}